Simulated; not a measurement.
{"formula": "ScZrNiSi2", "space_group": "C2/m", "property": "Bader charges", "method": {"name": "r²SCAN, with Bader's analysis of the density", "program": "our DFT code", "known_error": "In our tests on over 100 crystals, our DFT code's and VASP's mean charges of an element differed by 0.01 e in the median, and by about 0.3 e at most, in perchlorates, where our DFT code's match a calculation with all the electrons."}, "notes": ["Sites are numbered by element in the order of the structure's list, and are given only where an element's atoms differ by 0.05 e or more.", "A Bader charge is not an oxidation state: in a salt it's usually smaller, and in an alloy it also counts how the atoms share the space.", "Our own script averages the atoms' charges, and gives any maximum of the density on a bond between two like atoms of a non-metal or metalloid to those atoms.", "Electrons between the atoms, as in an electride, count as an atom's unless the density has a maximum there."], "structure": {"cell": {"a": 9.735, "b": 3.938, "c": 9.436, "beta": 117.95}, "sites": [["Sc", "4i", -0.0001, 0, 0.1737], ["Zr", "4i", 0.186, 0, 0.6001], ["Ni", "4i", 0.2776, 0, 0.1418], ["Si", "4i", 0.3541, 0, 0.9341], ["Si", "4i", 0.4841, 0, 0.6215]], "relaxed_in": "r²SCAN", "starting_structure": "a calculated one from the Open Quantum Materials Database"}, "values": {"mean_charges_e": {"Sc": 1.55, "Zr": 1.35, "Ni": -0.86, "Si": -1.02}, "charges_of_unlike_sites_e": {"Si1": -0.62, "Si2": -1.43}, "mean_basin_volumes_Å3": {"Sc": 10.6, "Zr": 15.6, "Ni": 15.2, "Si": 19.3}}, "ground_state": {"method": "r²SCAN", "program": "our DFT code", "energy_above_hull_meV_per_atom": 0, "magnetic_order": "none"}, "run_times": {"this_property": ["Our DFT code, r²SCAN single point with Bader charges (10 atoms, 540 k-points): 18 s on 16 vCPUs (AMD EPYC)."]}}